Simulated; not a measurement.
{"material": "amorphous SiO₂/largely crystalline HfO₂ with an oxide layer of 75% B and 25% Hg", "family": "dipole layers between amorphous silica and largely crystalline hafnia", "design": {"dopant": "Hg", "codopant": "B", "share": 75}, "added_cations_1e14_per_cm2": {"B": 5.44, "Hg": 1.81}, "method": "Learned potentials made this structure. NEP89 quenched the two films, and PET-MAD relaxed them, and then, with every mass set to 25 u, melted the middle of the stack at 5000 K, held it at 3200 K for 4.5 ps, cooled it to 1400 K in 9 ps and then to 100 K, and relaxed it. r²SCAN at 500 eV (PAW, Γ point, dipole correction) then relaxed it for up to 12 steps, towards 0.12 eV/Å. Atoms tagged 0 stayed where the potentials put them, and those tagged 2 moved as one body. The undoped stacks' and crystalline oxides' values were calculated beforehand in the DFT code, with the same PAW files. A threshold shift is the vacuum step of a blank, which is the same stack with a layer of HfO₂, less this stack's.", "check_against_measurements": "This method missed its check: for six elements, differences between mean shifts were 0.32 V off, where 0.25 was allowed and predicting no change gives 0.44. That supports a large change's direction, and not its size. The other quantities are unchecked. No measured shift was compared for B. No measured shift was compared for Hg.", "limits": "There is no silicon channel, gate metal or fixed charge, and the layer was put at the interface by hand. The potentials have no explicit long-range electrostatics. PET-MAD's energies favour large dipoles more than r²SCAN's do, so it probably exaggerates differences between layers. The slab's free faces can set its gap. The melt's height is fixed by an assumed volume for each oxide, which the added thickness mostly repeats.", "note": "This is one small glass. Its step scatters from glass to glass by 0.6 to 1.2 V, depending on the layer, so only the mean of many is a prediction. A state's shares are as the DFT code divides it among the atoms, and another division would give other shares.", "zero_of_the_shifts": "The blank only adds HfO₂ to HfO₂, which should shift nothing, yet its vacuum step lies 0.26 ± 0.05 V from that of the stack with no layer, for an unknown cause. So the zero of these shifts is unsure by about that much, and those from the blank were mostly more negative than the measured ones.", "threshold_shift_of_all_cells_V": {"mean": -0.563, "standard_error": 0.1, "cells": 96, "mean_from_the_stack_with_no_layer": -0.303}, "r2SCAN": {"vacuum_step_hafnia_less_silica_eV": -0.266, "slab_gap_eV": 2.693, "highest_filled_state_shares": {"O": 0.95, "Si": 0.0, "Hf": 0.05, "Hg": 0.0, "B": 0.0}, "lowest_empty_state_shares": {"O": 0.49, "Si": 0.03, "Hf": 0.06, "Hg": 0.41, "B": 0.01}, "threshold_shift_V": -1.374, "largest_force_left_eV_per_angstrom": 0.118, "dopants": {"B": {"effective_coordination_number": 2.98, "oxygen_bond_angstrom": 1.368, "share_of_its_oxygens_on_Si": 0.44, "share_of_its_oxygens_on_Hf": 0.44}, "Hg": {"effective_coordination_number": 1.99, "oxygen_bond_angstrom": 2.026, "share_of_its_oxygens_on_Si": 0.5, "share_of_its_oxygens_on_Hf": 1.0}}, "Si_O_Si_bridges": 40, "oxygens_on_one_Si": 16, "O_O_bonds": 0}, "HSE06_on_that_structure": {"vacuum_step_hafnia_less_silica_eV": -0.319, "slab_gap_eV": 3.895}, "structure_from_the_learned_potentials": {"cell_angstrom": [10.5, 10.5, 29.0], "elements": "O O Si O Si O Si O O O O Si O Si O O Si O O O O O O Si O O O O Si O O O Si Si Si O O Si O O Si O Si O O Si Si O O Si O Si Si O Si Si O O O O O O O O O O O Si O O Si Si O O Hf Hf O O O Hf Hf O O O O Hf Hf O Hf O Hf Hf O O O O O O O Hf Hf O O O O O O O O O Hf Hf O O O Hf Hf O O Hf O Hf O O O O Hf O Hf Hf O Hf Hf O O O O O Hf O Hf O O O O Hg O B O B O O B B O O O O B O B O Hg", "tags": "0000110011101101010100000011000010000101101100111010111101000110010010101112212211121221222121112122111121111221121212222122211122211222121212211111111111111111111", "positions_angstrom": [[2.664, 7.051, 7.698], [5.564, 3.476, 8.17], [6.219, 0.589, 7.2], [2.446, 10.055, 9.11], [2.066, 0.5, 13.006], [5.977, 0.949, 10.639], [6.163, 3.412, 6.669], [1.375, 8.033, 5.666], [4.3, 8.728, 17.419], [6.714, 6.801, 10.353], [0.104, 7.076, 12.476], [8.824, 4.387, 7.487], [5.077, 8.635, 11.72], [9.897, 0.236, 11.416], [7.292, 1.156, 8.312], [0.01, 3.785, 12.707], [5.41, 6.345, 6.176], [4.09, 6.984, 10.084], [6.736, 7.254, 5.867], [1.307, 7.8, 10.144], [0.376, 8.959, 7.917], [8.032, 5.595, 8.167], [9.531, 3.603, 8.728], [0.558, 3.048, 8.75], [3.46, 4.846, 8.748], [6.916, 9.828, 6.465], [4.317, 1.923, 17.574], [8.801, 1.156, 10.648], [0.179, 8.973, 6.319], [4.008, 6.889, 5.482], [3.392, 2.081, 8.77], [5.607, 4.732, 5.852], [1.068, 4.124, 11.517], [7.649, 8.38, 6.657], [3.836, 6.4, 8.625], [9.908, 4.815, 6.347], [5.872, 1.86, 6.203], [0.066, 7.217, 14.088], [5.21, 6.528, 7.774], [0.591, 5.364, 10.598], [6.509, 0.126, 18.718], [7.77, 8.082, 8.268], [5.329, 7.129, 11.118], [9.232, 7.058, 10.165], [9.162, 8.438, 6.02], [3.307, 0.58, 8.148], [7.927, 6.828, 9.248], [9.791, 6.044, 14.889], [0.695, 0.849, 12.177], [0.934, 4.253, 6.241], [2.383, 4.672, 12.355], [4.21, 3.451, 9.034], [7.395, 1.518, 9.935], [10.484, 9.9, 10.206], [1.095, 9.188, 9.321], [5.646, 2.441, 11.268], [0.987, 2.714, 5.62], [4.504, 3.371, 10.616], [1.383, 4.032, 7.771], [1.86, 5.415, 5.608], [4.829, 0.07, 7.896], [1.129, 3.001, 10.297], [9.834, 8.655, 14.386], [2.594, 0.757, 6.693], [7.766, 3.491, 6.688], [7.076, 3.021, 10.652], [0.278, 0.039, 5.812], [2.464, 6.873, 6.078], [4.042, 3.073, 14.75], [0.528, 1.597, 8.001], [0.177, 6.88, 10.856], [1.073, 1.298, 6.471], [1.628, 7.004, 14.648], [2.178, 3.208, 18.628], [9.057, 5.354, 19.303], [2.485, 8.689, 23.098], [1.014, 8.692, 21.704], [10.269, 10.429, 19.877], [8.985, 8.7, 21.497], [2.487, 1.688, 23.097], [9.67, 8.717, 18.886], [9.445, 4.617, 17.354], [5.283, 2.486, 12.85], [1.339, 10.441, 23.518], [7.343, 7.272, 14.999], [2.486, 5.186, 23.095], [10.403, 3.439, 21.982], [3.102, 7.754, 12.614], [7.74, 5.191, 23.082], [3.784, 6.938, 23.467], [5.149, 6.94, 21.992], [3.497, 1.834, 19.367], [3.783, 10.439, 23.472], [3.964, 4.896, 17.235], [10.145, 6.952, 19.876], [1.143, 3.96, 15.908], [8.986, 1.69, 21.5], [7.041, 1.649, 18.874], [1.018, 5.188, 21.699], [5.147, 10.44, 21.994], [0.397, 3.159, 17.708], [4.4, 5.869, 15.088], [5.248, 10.358, 19.732], [9.932, 3.396, 19.646], [3.731, 8.694, 21.511], [1.899, 7.874, 18.644], [9.779, 1.546, 17.634], [1.687, 1.605, 16.7], [1.618, 10.433, 14.446], [6.261, 8.691, 21.698], [5.15, 3.439, 21.991], [10.023, 3.787, 14.605], [7.182, 5.053, 19.196], [6.263, 1.688, 21.705], [5.158, 6.016, 12.364], [10.404, 6.94, 21.98], [3.543, 8.78, 19.314], [9.036, 6.943, 23.45], [6.593, 10.438, 23.516], [7.738, 8.691, 23.083], [8.989, 5.192, 21.497], [5.264, 5.189, 19.01], [1.339, 3.44, 23.518], [9.034, 10.443, 23.46], [3.735, 1.687, 21.511], [2.682, 0.051, 19.401], [3.146, 3.024, 16.516], [8.618, 7.074, 17.864], [7.741, 1.689, 23.087], [10.401, 10.443, 21.984], [3.783, 3.435, 23.467], [0.338, 0.421, 15.946], [8.921, 1.389, 19.427], [6.263, 5.191, 21.697], [6.594, 3.443, 23.512], [1.342, 6.937, 23.513], [4.826, 6.966, 19.773], [9.034, 3.441, 23.453], [8.113, 5.979, 16.289], [3.735, 5.186, 21.511], [3.239, 6.055, 13.465], [1.017, 1.691, 21.702], [6.595, 6.942, 23.511], [7.947, 9.874, 19.071], [7.979, 4.277, 14.847], [1.832, 7.436, 16.703], [6.181, 10.168, 17.205], [6.84, 8.532, 14.904], [9.867, 1.876, 14.963], [8.816, 9.309, 13.681], [3.152, 10.059, 12.204], [5.593, 8.802, 15.411], [4.831, 5.512, 16.318], [4.067, 2.455, 13.551], [10.377, 9.347, 17.143], [7.578, 9.48, 14.23], [9.059, 9.829, 12.458], [4.84, 3.448, 19.876], [5.32, 9.234, 16.696], [2.926, 1.885, 13.064], [3.776, 8.856, 12.182], [6.085, 5.646, 16.862], [6.656, 5.013, 13.476]]}, "structure_after_r2SCAN": {"cell_angstrom": [10.5, 10.5, 29.0], "elements": "O O Si O Si O Si O O O O Si O Si O O Si O O O O O O Si O O O O Si O O O Si Si Si O O Si O O Si O Si O O Si Si O O Si O Si Si O Si Si O O O O O O O O O O O Si O O Si Si O O Hf Hf O O O Hf Hf O O O O Hf Hf O Hf O Hf Hf O O O O O O O Hf Hf O O O O O O O O O Hf Hf O O O Hf Hf O O Hf O Hf O O O O Hf O Hf Hf O Hf Hf O O O O O Hf O Hf O O O O Hg O B O B O O B B O O O O B O B O Hg", "tags": "0000110011101101010100000011000010000101101100111010111101000110010010101112212211121221222121112122111121111221121212222122211122211222121212211111111111111111111", "positions_angstrom": [[2.664, 7.051, 7.698], [5.564, 3.476, 8.17], [6.219, 0.589, 7.2], [2.446, 10.055, 9.11], [2.209, 0.478, 12.947], [6.162, 0.895, 10.662], [6.163, 3.412, 6.669], [1.375, 8.033, 5.666], [4.256, 8.745, 17.024], [6.734, 6.742, 10.341], [0.099, 7.129, 12.319], [8.824, 4.387, 7.487], [5.194, 8.599, 11.715], [10.07, 0.37, 11.352], [7.292, 1.156, 8.312], [-0.081, 3.807, 12.567], [5.41, 6.345, 6.176], [4.108, 7.021, 10.057], [6.736, 7.254, 5.867], [1.37, 7.735, 10.034], [0.376, 8.959, 7.917], [8.032, 5.595, 8.167], [9.531, 3.603, 8.728], [0.558, 3.048, 8.75], [3.46, 4.846, 8.748], [6.916, 9.828, 6.465], [4.336, 1.879, 17.077], [9.012, 1.26, 10.477], [0.179, 8.973, 6.319], [4.008, 6.889, 5.482], [3.392, 2.081, 8.77], [5.607, 4.732, 5.852], [1.025, 4.139, 11.438], [7.649, 8.38, 6.657], [3.836, 6.4, 8.625], [9.908, 4.815, 6.347], [5.872, 1.86, 6.203], [-0.005, 7.236, 13.918], [5.21, 6.528, 7.774], [0.55, 5.342, 10.47], [6.526, 0.114, 18.27], [7.77, 8.082, 8.268], [5.35, 7.101, 11.09], [9.248, 7.098, 10.088], [9.162, 8.438, 6.02], [3.307, 0.58, 8.148], [7.928, 6.823, 9.233], [9.683, 6.049, 14.637], [0.946, 0.948, 12.003], [0.934, 4.253, 6.241], [2.336, 4.667, 12.241], [4.21, 3.451, 9.034], [7.521, 1.528, 9.909], [10.54, 9.802, 10.281], [1.121, 9.16, 9.31], [5.741, 2.384, 11.23], [0.987, 2.714, 5.62], [4.566, 3.298, 10.6], [1.383, 4.032, 7.771], [1.86, 5.415, 5.608], [4.829, 0.07, 7.896], [1.152, 2.987, 10.26], [9.754, 8.667, 14.219], [2.594, 0.757, 6.693], [7.766, 3.491, 6.688], [7.144, 3.02, 10.601], [0.278, 0.039, 5.812], [2.464, 6.873, 6.078], [4.106, 3.636, 14.38], [0.528, 1.597, 8.001], [0.196, 6.867, 10.733], [1.073, 1.298, 6.471], [1.54, 6.993, 14.461], [2.275, 3.142, 18.24], [9.103, 5.288, 18.922], [2.542, 8.65, 22.685], [1.072, 8.653, 21.292], [10.265, 10.4, 19.491], [9.042, 8.661, 21.084], [2.544, 1.648, 22.684], [9.613, 8.658, 18.616], [9.474, 4.549, 16.956], [5.346, 2.398, 12.797], [1.396, 10.401, 23.106], [7.254, 7.273, 14.734], [2.543, 5.146, 22.682], [10.46, 3.399, 21.569], [3.152, 7.79, 12.538], [7.797, 5.152, 22.669], [3.841, 6.899, 23.055], [5.206, 6.9, 21.579], [3.615, 1.737, 18.937], [3.84, 10.399, 23.06], [3.939, 4.882, 16.994], [10.2, 6.893, 19.479], [1.18, 3.971, 15.602], [9.043, 1.65, 21.087], [7.073, 1.629, 18.355], [1.075, 5.149, 21.286], [5.204, 10.4, 21.582], [0.461, 3.102, 17.388], [4.261, 6.204, 15.025], [5.266, 10.406, 19.297], [9.996, 3.354, 19.277], [3.788, 8.654, 21.099], [2.028, 7.675, 18.405], [9.838, 1.488, 17.314], [1.71, 1.602, 16.323], [1.611, 10.26, 14.245], [6.318, 8.652, 21.286], [5.207, 3.399, 21.579], [9.944, 3.775, 14.466], [7.244, 4.938, 18.771], [6.32, 1.648, 21.292], [5.109, 5.95, 12.27], [10.462, 6.901, 21.568], [3.585, 8.73, 18.945], [9.093, 6.904, 23.037], [6.65, 10.398, 23.104], [7.795, 8.652, 22.671], [9.046, 5.152, 21.084], [5.31, 5.145, 18.706], [1.396, 3.4, 23.106], [9.092, 10.403, 23.048], [3.792, 1.647, 21.098], [2.707, -0.001, 18.981], [3.151, 3.063, 16.15], [8.585, 7.039, 17.572], [7.798, 1.649, 22.675], [10.458, 10.403, 21.572], [3.84, 3.396, 23.055], [0.341, 0.363, 15.708], [8.91, 1.347, 19.052], [6.32, 5.152, 21.285], [6.651, 3.404, 23.1], [1.399, 6.898, 23.1], [4.935, 6.965, 19.392], [9.091, 3.402, 23.04], [8.026, 5.973, 16.025], [3.792, 5.146, 21.099], [3.202, 6.053, 13.375], [1.074, 1.652, 21.29], [6.652, 6.902, 23.099], [7.916, 9.859, 18.735], [7.885, 4.22, 14.683], [1.803, 7.34, 16.478], [6.22, 10.065, 16.787], [6.742, 8.515, 14.542], [9.89, 1.852, 14.726], [8.799, 9.398, 13.509], [3.351, 10.115, 12.15], [5.476, 8.832, 14.966], [4.742, 5.636, 16.138], [4.148, 2.617, 13.47], [10.414, 9.275, 16.909], [7.494, 9.45, 13.873], [9.179, 10.182, 12.486], [4.917, 3.356, 19.474], [5.267, 9.214, 16.278], [3.023, 1.844, 13.363], [3.893, 8.865, 12.159], [6.019, 5.717, 16.631], [6.568, 4.962, 13.358]]}, "run_times": ["melt and quench of 2 cells with the learned potential PET-MAD, 64 runs (163 atoms): 2,008 to 6,392 s each on 4 vCPUs (AMD EPYC, Intel Xeon).", "r²SCAN relaxation, 120 runs (163 atoms): 135 to 1,587 s each on 16 vCPUs (AMD EPYC, Intel Xeon).", "HSE06 single point, 3 runs (163 atoms): 745 to 1,022 s each on 16 vCPUs (Intel Xeon)."]}